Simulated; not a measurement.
{"formula": "AuSc4SeS2", "space_group": "P2/m", "property": "Bader charges", "method": {"name": "r²SCAN, with Bader's analysis of the density", "program": "our DFT code", "known_error": "In our tests on over 100 crystals, our DFT code's and VASP's mean charges of an element differed by 0.01 e in the median, and by about 0.3 e at most, in perchlorates, where our DFT code's match a calculation with all the electrons."}, "notes": ["A Bader charge is not an oxidation state: in a salt it's usually smaller, and in an alloy it also counts how the atoms share the space.", "Our own script averages the atoms' charges, and gives any maximum of the density on a bond between two like atoms of a non-metal or metalloid to those atoms.", "Electrons between the atoms, as in an electride, count as an atom's unless the density has a maximum there.", "The values leave out spin–orbit coupling."], "structure": {"cell": {"a": 6.544, "b": 3.705, "c": 6.704, "beta": 108.24}, "sites": [["Au", "1a", 0, 0, 0], ["Sc", "2m", 0.242, 0, 0.7331], ["Sc", "2n", 0.2546, 0.5, 0.2661], ["Se", "1e", 0.5, 0.5, 0], ["S", "1f", 0, 0.5, 0.5], ["S", "1g", 0.5, 0, 0.5]], "relaxed_in": "r²SCAN", "starting_structure": "a calculated one from the Alexandria database"}, "values": {"mean_charges_e": {"Au": -1.82, "Sc": 1.63, "Se": -1.48, "S": -1.61}, "mean_basin_volumes_Å3": {"Au": 31.0, "Sc": 11.0, "Se": 28.6, "S": 25.3}}, "ground_state": {"method": "r²SCAN", "program": "our DFT code", "energy_above_hull_meV_per_atom": 83, "magnetic_order": "none"}, "run_times": {"this_property": ["Our DFT code, r²SCAN single point with Bader charges (8 atoms, 560 k-points): 14 s on 16 vCPUs (Intel Xeon)."]}}